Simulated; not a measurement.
{"formula": "KMgIrH6", "space_group": "P312", "property": "band gap", "method": {"name": "HSE06, without phonons or spin–orbit coupling, but for the values that name the coupling", "program": "dft", "known_error": "In our tests on nine compounds of Pd, Pt or Ir without moments, none an oxide, fluoride or chloride, HSE06 missed the measured gap by 0.3 eV on average, either way."}, "notes": ["If this gap lies between the filled and the empty d levels of Ir, excitations within that shell can absorb light far below it.", "HSE06's band edges were sought on its k-mesh, at points where the ground state's bands lie at or near their edges, and where its own levels pointed to a narrower gap. So a place that symmetry doesn't fix is usually taken from those bands, and is only rough.", "The change that spin–orbit coupling makes to the gap is from HSE06 made self-consistent with it.", "Coordinates of k are in the reciprocal axes of the conventional cell."], "values": {"band_gap_eV": 4.51, "gap_type": "indirect", "valence_top_at": "near k = (0, 0, 0.25)", "conduction_bottom_at": "near k = (0.67, −0.33, 0.41)", "least_direct_gap_eV": 4.68, "least_direct_gap_at": "near k = (0.67, −0.33, 0.41)", "band_gap_with_spin_orbit_eV": 4.25, "gap_type_with_spin_orbit": "direct, or nearly so", "least_direct_gap_with_spin_orbit_eV": 4.25}, "structure": {"cell": {"a": 4.764, "c": 5.791}, "sites": [["K", "1a", 0, 0, 0], ["Mg", "1d", "1/3", "2/3", 0.5], ["Ir", "1f", "2/3", "1/3", 0.5], ["H", "6l", 0.3876, 0.0612, 0.6756]], "relaxed_in": "r²SCAN", "starting_structure": "a calculated one from the Alexandria database"}, "ground_state": {"method": "r²SCAN", "program": "dft", "energy_above_hull_meV_per_atom": 0, "band_gap_eV": 3.7, "band_gap_with_spin_orbit_eV": 3.31, "magnetic_order": "none"}, "run_times": {"this_property": ["HSE06 single point with band energies, 2 runs (9 atoms, bands at 3 k-points): 9 s (48 k-points) and 13 s (4×4×4 k-mesh) on 16 vCPUs (Intel Xeon).", "HSE06+SOC single point with band energies (9 atoms, 48 k-points, bands at 3 k-points): 1.7 min on 16 vCPUs (Intel Xeon).", "Together these used 33 vCPU-minutes."]}}